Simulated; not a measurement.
{"formula": "BaSrIn2", "space_group": "Pmm2", "property": "orbital make-up of the electronic states", "method": {"name": "r²SCAN, with Löwdin's projections of the states", "program": "our DFT code", "known_error": "In our tests on 61 crystals, our DFT code and VASP agreed within 0.05 eV on a centre and 1 point on a share nine times in ten, but another choice of orbitals often changes a share by 10 to 60% of itself, and typically moves a centre by 0.1 eV, or by 0.3 for an early metal's d and 0.7 for a metal's p."}, "notes": ["Our DFT code projects the states on free atoms' orbitals, made orthogonal by Löwdin's method, and our own script averages over energy, so counts and shares are approximate.", "A shell's centre is the mean energy of the middle 80% of its filled states, over all its element's atoms, and its marks are the means around their 10% and 90% points. Its count includes its share of the bonds, so a formally empty shell has one too.", "Energies are from the Fermi level, and states are counted down to −17 eV. A shell may have gaps between its marks, so its centre is a mean and needn't be a level. Weight in a distant band can pull a mark far out, and the centre too.", "Densities of states are of both spins, and are converged to about 5%, except beside narrow peaks and in dips. Those at the Fermi level are averaged over about 0.1 eV, so beside a steep edge they take in its tail.", "The rest of the states lies in shells that aren't named, such as most elements' outer s, or in no orbital, as between the atoms. Most metals' empty p shells aren't projected on, so their neighbours' counts and shares take in part of that weight.", "The empty d shells of Ba and Sr are projected on for the shares, and not for the counts.", "The d shells of Ba and Sr are wide enough to take in part of the neighbours' states, so their weight at the Fermi level can be too high.", "These states are calculated without spin–orbit coupling, which would split Ba 5p and In 5p."], "caution": "The crystal's structure or ground state is in some doubt; see the notes after the results.", "structure": {"cell": {"a": 4.143, "b": 5.55, "c": 6.149}, "sites": [["Ba", "1a", 0, 0, 0], ["Sr", "1b", 0, 0.5, 0.413], ["In", "1c", 0.5, 0, 0.5263], ["In", "1d", 0.5, 0.5, 0.8647]], "relaxed_in": "r²SCAN", "starting_structure": "a calculated one from the Alexandria database"}, "values": {"filled_shells": {"Ba 5p": {"electrons_per_atom": 5.9, "centre_eV": -14.04, "lower_mark_eV": -14.4, "upper_mark_eV": -13.8}, "In 5s": {"electrons_per_atom": 1.6, "centre_eV": -5.11, "lower_mark_eV": -6.3, "upper_mark_eV": -3.1}, "In 5p": {"electrons_per_atom": 2.7, "centre_eV": -1.29, "lower_mark_eV": -4.3, "upper_mark_eV": -0.4}}, "states_at_the_fermi_level_per_eV_per_atom": 0.46, "mean_states_per_eV_per_atom_in_ranges_from_the_fermi_level": {"−1.5 to 0 eV": 0.78, "−0.3 to 0 eV": 0.45, "0 to 0.3 eV": 0.47, "0 to 1.5 eV": 0.62}, "shares_at_the_fermi_level_percent": {"In 5p": 48, "Ba 5d": 24, "Sr 4d": 18, "In 5s": 4, "the rest": 6}, "states_at_the_fermi_level_per_eV_per_atom_of_its_element": {"Ba 5d": 0.44, "Sr 4d": 0.34, "In 5s": 0.037, "In 5p": 0.44}}, "ground_state": {"method": "r²SCAN", "program": "our DFT code", "energy_above_hull_meV_per_atom": 45, "magnetic_order": "none"}, "notes_on_the_results": {"notes": ["Within 1.5 eV of the Fermi level the density of states, per eV and atom and averaged over about 0.1 eV, is highest (1.21) at −1.10 eV. It stays above half of that from −1.58 to −0.53 eV, which reaches beyond those 1.5 eV. Within 1.5 eV of the Fermi level it is lowest (0.45) at −0.15 eV.", "The remaining notes are on the crystal's structure and ground state.", "Another structure of this formula, one from Alexandria in space group P4/mmm, lies 16 meV per atom below the crystal."]}, "run_times": {"this_property": ["Our DFT code, r²SCAN single point with density of states, 2 runs (4 atoms, 378 k-points, 2,112-point k-mesh for the density of states): 1.8 min each on 4 vCPUs (Intel Xeon).", "Of these, the runs added for the analysis of the shells (methods run: r²SCAN) used 7.1 vCPU-minutes.", "Of these, the runs added for the analysis of the Fermi level (methods run: r²SCAN) used 7.1 vCPU-minutes.", "A calculation may also rest on runs that weren't added for it."]}}